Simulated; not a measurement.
{"series": "Co(0001) | about 15 O atoms per nm² | another conductor", "what_changes": "that conductor, and with it the match of the lattices", "about": "These values are gathered from the members' own records, and the series may have further members that aren't given here. A pair of members is compared in the methods that have both. The methods disagree on it if two put it in opposite orders, each by more than any stated margin, and it's otherwise too close to tell if one is within that margin. Signs are counted likewise. A percentage is null where the mean size is within the margin. Agreement between methods doesn't show that they're right.", "quantities": [{"quantity": "the specific resistance at 300 K, in fΩ m²", "methods_and_checks": ["Landauer transmission at zero bias between perfect leads, by plane-wave DFT, with every method on one structure. The value is 1/G − (1/G₁ + 1/G₂)/2, where G₁ and G₂ are the ballistic conductances of the two leads alone. In a magnet each spin's resistance is found alone, and the two are combined in parallel. A join with foreign atoms is in the lowest form that was found with the conductors' faces free to rearrange, and not as a process would leave it. Leads of one conductor are aligned or twinned, so their clean join has no ordinary grain boundary and little or no resistance, whereas two conductors' has its own. Its values can differ twofold between nearly tied forms, or between repeats. This method missed its lab check. On sharp joins of 27 pairs of elemental metals, the main method differed from the resistances measured in cold, mostly sputtered multilayers by a factor of 1.8 on average, with 16 too high, and several off by over threefold. A magnet counted by a quarter of the sum of its two spins' resistances. Without the 4 pairs that mix most in those samples the mean factor was 1.6. Where two pairs' measurements differ by over 75%, it ordered them rightly 83% of the time. Through a layer of h-BN it was many orders of magnitude under the one measurement, whose transferred sheet may not have been in clean contact. We found no usable measurement for a conducting liner, a residue or a compound's join."], "members": [{"member": "Cu(111)"}, {"member": "Ru(0001)"}]}, {"quantity": "the least work of separation that was found, with the foreign atoms free to take either face, in J/m²", "methods_and_checks": ["Plane-wave DFT, at 0 K, with the other methods as single points. A join with foreign atoms is in the lowest form that was found with the conductors' faces free to rearrange, and not as a process would leave it. Leads of one conductor are aligned or twinned, so their clean join has no ordinary grain boundary and little or no resistance, whereas two conductors' has its own. Its values can differ twofold between nearly tied forms, or between repeats. The work of separation is the least that was found for a cut at the join, with the foreign atoms free to take any place on either face, so a fast crack may need more. The leads' atoms only relax after each such move, though that can rebuild a face. None comes from or goes to the bulk on parting, so the faces keep any vacancies of the join. Works of adhesion missed our lab check, on 12 similar pairs, nearly all with Cu. Clean cells at 0 K differed from the measurements, most of which were made hot, by 99% of their size on average (10 too high)."], "members": [{"member": "Cu(111)"}, {"member": "Ru(0001)"}]}]}